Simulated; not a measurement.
{"formula": "B2TeO5", "space_group": "C2/c", "property": "effective masses", "method": {"name": "r²SCAN+rVV10 without spin–orbit coupling or phonons, as the bare bands' conductivity masses, averaged over each edge's carriers at 300 K", "program": "The DFT code and BoltzTraP2 26.3.1"}, "notes": ["The layers lie in the bc plane.", "A carrier's mass is the harmonic mean over directions.", "The distance to the next band is the least at one k-point, among the states within 0.1 eV of the edge.", "Spin–orbit coupling on its heavy atoms can change the masses markedly.", "Coordinates of k are in the reciprocal axes of the conventional cell.", "The remaining notes are on the crystal's structure and ground state.", "The gap in r²SCAN+rVV10 is typically 20 to 30% too narrow, by our tests."], "caution": "Some of these results are doubtful; see the notes after them.", "structure": {"cell": {"a": 9.459, "b": 10.021, "c": 9.018, "beta": 102.92}, "sites": [["B", "8f", 0.1142, 0.2142, 0.1539], ["B", "8f", 0.1701, 0.4152, 1.0294], ["Te", "8f", 0.1855, 0.0879, 0.6383], ["O", "8f", 0.0771, 0.0857, 0.115], ["O", "8f", 0.0911, 0.3027, 0.0299], ["O", "8f", 0.1502, 0.4887, 0.897], ["O", "8f", 0.1735, 0.2564, 0.2972], ["O", "8f", 0.2235, 0.0407, 0.8509]], "relaxed_in": "r²SCAN+rVV10", "starting_structure": "a calculated one from the Materials Project"}, "values": {"electron_mass_mₑ": 3.0, "electron_masses_by_direction_mₑ": {"at 12° from [10−1]": 2.5, "along b": 3.3, "at 10° from [101]": 3.5}, "electron_mass_within_layers_mₑ": 2.9, "electron_density_of_states_mass_mₑ": 3.9, "effective_density_of_conduction_states_at_300_K_per_cm3": 1.9e+20, "conduction_bottom_at": "near k = (0.76, 0.01, −0.64)", "distance_to_the_next_conduction_band_eV": 0.0, "hole_mass_mₑ": 8.8, "hole_masses_by_direction_mₑ": {"at 14° from [101]": 5.9, "along b": 11, "at 16° from [10−1]": 13}, "hole_mass_within_layers_mₑ": 11, "hole_density_of_states_mass_mₑ": 9.4, "effective_density_of_valence_states_at_300_K_per_cm3": 7.3e+20, "valence_top_at": "near k = (0.76, 0.01, −0.64)", "distance_to_the_next_valence_band_eV": 0.0}, "ground_state": {"method": "r²SCAN+rVV10", "program": "dft", "energy_above_hull_meV_per_atom": 90, "magnetic_order": "none"}, "notes_on_the_results": {"notes": ["HSE06 puts the conduction bottom near k = (0.85, 0.01, −0.65), so the electrons' masses may differ from these.", "HSE06 puts the valence top at Γ, so the holes' masses may differ from these.", "A check of the slopes at some points suggests that the interpolation makes the holes about 8% too heavy.", "The remaining notes are on the crystal's structure and ground state.", "The crystal's relaxation moved far from the starting structure."], "on_the_method": {"known_error": "We have no test on bands as narrow as its electrons' and holes', whose masses depend strongly on the functional, and whose real carriers often hop as small polarons."}}, "run_times": {"this_property": ["r²SCAN+rVV10 single point with band energies, 7 runs (32 atoms, 24 k-points): from 5 s (bands at 44 k-points) to 26 s (bands at 264 k-points) on 16 vCPUs, summing to 1.8 min.", "BoltzTraP2, band interpolation and Boltzmann transport (32 atoms, 7 bands, 481 irreducible k-points): 14 s on 4 vCPUs (AMD EPYC).", "Together these used 30 vCPU-minutes."]}}